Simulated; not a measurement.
{"formula": "FeTeS", "space_group": "Pmn2_1", "property": "effective masses", "method": {"name": "r²SCAN without spin–orbit coupling or phonons, as the bare bands' conductivity masses, averaged over each edge's carriers at 300 K", "program": "The DFT code and BoltzTraP2 26.3.1", "known_error": "We have no test on the edges of a gap that may lie between d levels, whose masses depend strongly on the functional."}, "notes": ["A carrier's mass is the harmonic mean over directions.", "The distance to the next band is the least at one k-point, among the states within 0.1 eV of the edge.", "Coordinates of k are in the reciprocal axes of the conventional cell."], "caution": "The crystal's structure or ground state is in some doubt; see the notes after the results.", "structure": {"cell": {"a": 3.662, "b": 5.845, "c": 4.852}, "sites": [["Fe", "2a", 0, 0.228, 0], ["Te", "2a", 0, 0.6281, 0.2032], ["S", "2a", 0, 0.8881, 0.7777]], "relaxed_in": "r²SCAN", "starting_structure": "a calculated one from the Open Quantum Materials Database"}, "values": {"electron_mass_mₑ": 0.8, "electron_masses_by_direction_mₑ": {"along a": 0.58, "along c": 0.7, "along b": 1.7}, "electron_density_of_states_mass_mₑ": 0.89, "effective_density_of_conduction_states_at_300_K_per_cm3": 2.1e+19, "conduction_bottom_at": "zone-boundary point k = (0, 0.5, 0)", "distance_to_the_next_conduction_band_eV": 0.36, "hole_mass_mₑ": 0.81, "hole_masses_by_direction_mₑ": {"along c": 0.62, "along a": 0.73, "along b": 1.4}, "hole_density_of_states_mass_mₑ": 1.2, "effective_density_of_valence_states_at_300_K_per_cm3": 3.5e+19, "valence_top_at": "near k = (0, 0, 0.35)", "distance_to_the_next_valence_band_eV": 0.29}, "ground_state": {"method": "r²SCAN", "program": "dft", "energy_above_hull_meV_per_atom": 167, "magnetic_order": "none"}, "notes_on_the_results": {"notes": ["The remaining notes are on the crystal's structure and ground state.", "Without spin–orbit coupling, a narrow gap in r²SCAN of a compound of Sb, Te, Hg or Tl can be too wide as well as too narrow."]}, "run_times": {"this_property": ["r²SCAN single point with band energies, 7 runs (6 atoms, 224 k-points): from 8 s (bands at 1 k-point) to 21 s (bands at 320 k-points) on 4 vCPUs (AMD EPYC), summing to 1.9 min.", "BoltzTraP2, band interpolation and Boltzmann transport (6 atoms, 4 bands, 624 irreducible k-points): 33 s on 4 vCPUs (Intel Xeon).", "Together these used 9.7 vCPU-minutes."]}}